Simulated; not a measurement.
{"formula": "Cd2Sb3Br", "space_group": "C2/c", "property": "orbital make-up of the electronic states", "method": {"name": "r²SCAN+rVV10, with Löwdin's projections of the states", "program": "our DFT code", "known_error": "In our tests on 61 crystals, our DFT code and VASP agreed within 0.05 eV on a centre and 1 point on a share nine times in ten, but another choice of orbitals often changes a share by 10 to 60% of itself, and typically moves a centre by 0.1 eV, or by 0.3 for an early metal's d and 0.7 for a metal's p."}, "notes": ["Our DFT code projects the states on free atoms' orbitals, made orthogonal by Löwdin's method, and our own script averages over energy, so counts and shares are approximate.", "A shell's centre is the mean energy of the middle 80% of its filled states, over all its element's atoms, and its marks are the means around their 10% and 90% points. Its count includes its share of the bonds, so a formally empty shell has one too.", "In our tests against measurement (in arXiv:1505.05245 and arXiv:2007.11150), r²SCAN put the d states of Zn and Cd 1.6 to 3.2 eV too high.", "Energies are from the valence-band top, and states are counted down to −17 eV. A shell may have gaps between its marks, so its centre is a mean and needn't be a level. Weight in a distant band can pull a mark far out, and the centre too.", "The shares of the highest filled and the lowest empty state are means over any states that are degenerate with them. Those within 0.3 eV can differ, since a flatter band nearby can outweigh that state.", "The rest of the states lies in shells that aren't named, such as most elements' outer s, or in no orbital, as between the atoms. At the lowest empty state it is so large that the named shells are a poor description. Most metals' empty p shells aren't projected on, so their neighbours' counts and shares take in part of that weight.", "These states are calculated without spin–orbit coupling, which would split Br 4p and Sb 5p.", "The remaining notes are on the crystal's structure and ground state.", "Without spin–orbit coupling, a narrow gap in r²SCAN+rVV10 of a compound of Sb, Te, Hg or Tl can be too wide as well as too narrow."], "values": {"filled_shells": {"Cd 4d": {"electrons_per_atom": 10.0, "centre_eV": -8.47, "lower_mark_eV": -8.8, "upper_mark_eV": -8.1}, "Sb 5s": {"electrons_per_atom": 1.8, "centre_eV": -8.83, "lower_mark_eV": -11.1, "upper_mark_eV": -4.5}, "Sb 5p": {"electrons_per_atom": 3.6, "centre_eV": -2.18, "lower_mark_eV": null, "upper_mark_eV": -0.5}, "Br 4p": {"electrons_per_atom": 5.7, "centre_eV": -2.79, "lower_mark_eV": -4.2, "upper_mark_eV": -1.5}}, "shares_within_0.3_eV_of_the_valence_band_top_percent": {"Sb 5p": 85, "Br 4p": 2, "Sb 5s": 2, "Cd 4d": 2, "the rest": 9}, "shares_within_0.3_eV_of_the_conduction_band_bottom_percent": {"Sb 5p": 38, "Sb 5s": 17, "Br 4p": 6, "the rest": 39}, "shares_of_the_highest_filled_state_percent": {"Sb 5p": 89, "Cd 4d": 2, "Sb 5s": 2, "the rest": 7}, "shares_of_the_lowest_empty_state_percent": {"Sb 5p": 36, "Sb 5s": 18, "Br 4p": 6, "the rest": 41}}, "structure": {"cell": {"a": 8.668, "b": 10.318, "c": 8.8, "beta": 102.18}, "sites": [["Cd", "8f", 0.2321, 0.1501, 0.2993], ["Sb", "4e", 0, 0.7776, 0.25], ["Sb", "8f", 0.1471, 0.0472, 0.9819], ["Br", "4e", 0, 0.3389, 0.25]], "relaxed_in": "r²SCAN+rVV10", "starting_structure": "a calculated one, made by putting other elements into a structure from the Materials Project or the Crystallography Open Database and relaxing it with the learned potential PET-OMat"}, "ground_state": {"method": "r²SCAN+rVV10", "program": "our DFT code", "energy_above_hull_meV_per_atom": 20, "magnetic_order": "none"}, "notes_on_the_results": {"notes": ["Part of Sb 5p lies far down, among the s bands, which pull its lower mark down to −6.2 eV, so that isn't given as a value."]}, "run_times": {"this_property": ["Our DFT code, r²SCAN+rVV10 single point with density of states (12 atoms, 48 k-points, 567-point k-mesh for the density of states): 64 s on 16 vCPUs (Intel Xeon)."]}}